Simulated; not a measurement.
{"formula": "Mn2FeO4", "space_group": "C2/m", "property": "orbital make-up of the electronic states", "method": {"name": "r²SCAN+U (U = 1.7 eV on Mn and 2.5 eV on Fe), with Löwdin's projections of the states", "program": "our DFT code", "known_error": "In our tests on eleven compounds of Cr to Ni, VASP's U, which acts on other orbitals than our DFT code's, gave the d states 1 to 9 points more of the valence edge, in one made the lowest empty state another band's, and moved the d states' centre up by up to 0.4 eV and the anion's p down by up to 0.6 in the five where those were compared, while another choice of orbitals often changes a share by 10 to 60% of itself."}, "notes": ["Our DFT code projects the states on free atoms' orbitals, made orthogonal by Löwdin's method, and our own script averages over energy, so counts and shares are approximate.", "A shell's centre is the mean energy of the middle 80% of its filled states, over all its element's atoms, and its marks are the means around their 10% and 90% points. Its count includes its share of the bonds, so a formally empty shell has one too.", "What a shell has below the lowest energy that is counted, as in the 2s bands of N, O and F, is left out, so its count can be short.", "Energies are from the Fermi level, and states are counted down to −12 eV. A shell may have gaps between its marks, so its centre is a mean and needn't be a level. Weight in a distant band can pull a mark far out, and the centre too.", "The U lowers the filled states of the shell that it acts on and raises the empty ones, so these figures depend on its size.", "Densities of states are of both spins, and are converged to about 5%, except beside narrow peaks and in dips. Those at the Fermi level are averaged over about 0.1 eV, so beside a steep edge they take in its tail.", "The rest of the states lies in shells that aren't named, such as most elements' outer s, or in no orbital, as between the atoms. Most metals' empty p shells aren't projected on, so their neighbours' counts and shares take in part of that weight.", "The remaining notes are on the crystal's structure and ground state.", "r²SCAN+U can choose the wrong magnetic order, or give one to a crystal that really has none."], "caution": "The crystal's structure or ground state is in some doubt; see the notes after the results.", "values": {"filled_shells": {"Mn 3d": {"electrons_per_atom": 5.0, "centre_eV": -3.89, "lower_mark_eV": -6.5, "upper_mark_eV": -1.2}, "Fe 3d": {"electrons_per_atom": 5.8, "centre_eV": -6.37, "lower_mark_eV": -7.8, "upper_mark_eV": -2.5}, "O 2p": {"electrons_per_atom": 5.2, "centre_eV": -4.62, "lower_mark_eV": -7.0, "upper_mark_eV": -2.4}}, "states_at_the_fermi_level_per_eV_per_atom": 0.3, "mean_states_per_eV_per_atom_in_ranges_from_the_fermi_level": {"−1.5 to 0 eV": 0.28, "−0.3 to 0 eV": 0.32, "0 to 0.3 eV": 0.22, "0 to 1.5 eV": 0.12}, "shares_at_the_fermi_level_percent": {"Mn 3d": 48, "O 2p": 34, "Fe 3d": 13, "the rest": 5}, "states_at_the_fermi_level_per_eV_per_atom_of_its_element": {"Mn 3d": 0.51, "Fe 3d": 0.27, "O 2p": 0.18}}, "structure": {"cell": {"a": 10.616, "b": 5.868, "c": 5.912, "beta": 123.25}, "sites": [["Mn", "2a", 0, 0, 0], ["Mn", "2c", 0, 0, 0.5], ["Mn", "4e", 0.25, 0.25, 0], ["Fe", "4i", 0.3744, 0, 0.6138], ["O", "4i", 0.2425, 0, 0.2281], ["O", "4i", 0.2537, 0, 0.7666], ["O", "8j", 0.0016, 0.2349, 0.7336]], "relaxed_in": "r²SCAN+U (U = 1.7 eV on Mn and 2.5 eV on Fe)", "starting_structure": "a calculated one from the Materials Project"}, "ground_state": {"method": "r²SCAN+U", "program": "our DFT code", "energy_above_hull_meV_per_atom": 37, "magnetic_order": "ferrimagnetic", "kind_of_order_is_decided_in_this_method": false}, "notes_on_the_results": {"notes": ["Within 1.5 eV of the Fermi level the density of states, per eV and atom and averaged over about 0.1 eV, is highest (0.61) at the upper end of that range. Unaveraged, it is under 0.002, as in a gap or a very light band, from about +0.97 to +1.42 eV.", "The remaining notes are on the crystal's structure and ground state.", "The crystal's relaxation began in space group Cm with 14 atoms in the primitive cell, and ended within 0.03 Å of the higher symmetry of space group C2/m.", "Another structure of this formula, one from the Materials Project in space group Imma, lies 18 meV per atom below the crystal.", "The electrons with a U may settle in several states, and this is the lowest that a search found in this cell.", "The crystal comes out as a metal with its U, which suits insulators: a U favours moments, and an order of charges or orbitals that would open a gap can be missed."]}, "run_times": {"this_property": ["Our DFT code, r²SCAN+U single point with density of states (14 atoms, 448 k-points, 2,925-point k-mesh for the density of states, spin-polarised): 2.9 min on 16 vCPUs (AMD EPYC)."]}}